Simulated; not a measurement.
{"fragment": "SiHCH2CHCH2", "formula": "SiC3H6", "face": "NiSi(010)", "about": "Part of a network of reactions for the thermal atomic layer deposition of NiSi on itself. The slab was cut from the crystal at rev-vdW-DF2's lattice (a = 5.156, b = 3.364, c = 5.600 Å), and is 6.7 Å thick, with its lowest 40% of atoms held and Ni and Si outermost. In rev-vdW-DF2 its surface energy is 16% above that of the lowest face that was tried, (111), at chemical potentials midway between those of the film's equilibria with its two neighbouring solids. In rev-vdW-DF2's tests of this slab with Cl, CO and an adatom, a finer k-mesh than the energies' moved an energy of adsorption by up to 0.01 eV (0.9%), a wider cell (where the site was the same) by 0.05 eV (3.9%), and more held layers by 0.03 eV (2.3%), where the percentages are of those energies' mean size. Large adsorbates in the wide cell also shift the top atoms sideways, by up to 0.5 Å, which those tests don't cover. ", "method": "Plane-wave PAW DFT. rev-vdW-DF2 made the structures and vibrations, from starts that learned potentials proposed, and r²SCAN+rVV10, optB88-vdW and RPBE are single points on those structures. optB88-vdW is close kin to rev-vdW-DF2, so their agreement shows little, and RPBE has no dispersion, so it binds large fragments too weakly. A star marks what is adsorbed. Each fragment is alone in its cell on a clean face, where a film that grows is crowded and rough. Energies are electronic, with no zero-point energy unless they say so. The slab is Ni40Si40, with its lowest 32 atoms held, in a cell of 1.16 nm² by 22.5 Å, with a dipole correction. Its k-mesh is 2×2 shifted for structures and 3×3 shifted for energies, which are extrapolated from a Gaussian smearing of 0.2 eV. Each energy had a search for lower electronic states. rev-vdW-DF2's also tested for a magnet, and the other methods have spin only where it found one. Free molecules and solids were relaxed in rev-vdW-DF2 too, in cells and meshes of their own, and each method has one cutoff for them and the slab. Atoms count as bonded within 1.22 times the sum of their covalent radii plus 0.1 Å, and hollows of different stacking aren't told apart. Wavenumbers are with the slab held still, so by the reduced mass the stretch of a bond to one of its atoms is too low, by up to about half where that atom is much the lighter.", "search": "The learned potential PET-MAD relaxed 112 starts, which were made by docking it at random sites. It then tried 64 changes to the lowest. Another learned potential relaxed 144 more starts. DFT relaxed 5 of the proposed structures.", "known_errors": ["Against 9 binding energies of H, O and small molecules on Ru, Rh and Ir, derived from measurements, the mean absolute error was 0.33 eV (29% of the mean size) in rev-vdW-DF2, 0.49 (43%) in r²SCAN+rVV10, 0.33 (29%) in optB88-vdW and 0.29 (25%) in RPBE. In rev-vdW-DF2, all of them were too strong. RPBE's error is mostly that of NH₃ and two alkanes, which it binds too weakly or not at all. In rev-vdW-DF2, 7 differences between them of over 0.2 eV (0.61 on average) were 25% off, and 100% had the right sign. So rev-vdW-DF2 missed our pass mark (0.2 eV and 25%, with differences under 50% off and 85% right in sign). Trends between faces are barely tested. No measured case had a halogen, a precursor or a large ligand, or was on Mo or a compound.", "A random 75 early fragments were searched again, about three times as hard and from another seed. In rev-vdW-DF2 that found a state over 0.1 eV lower (3% of a mean formation energy) in 6 of them, by at most 0.8 eV. The larger ones among them had had about 50 to 65 starts on PET-MAD, where later ones have 112."], "first_starts_that_became_something_else_on_PET-MAD": {"cyclo[CH(CH2)CH2SiH]*": 9, "SiCH2CHCH2* + H*": 5, "[CH2]1[CH]2[CH2][SiH]12*": 2, "CH2CHCH2* + SiH*": 1}, "formation_energy_eV": {"reaction": "3 CH4(g) + SiH4(g) → SiHCH2CHCH2* + 5 H2(g)", "rev-vdW-DF2": 0.74, "r²SCAN+rVV10": 0.71, "optB88-vdW": 0.81, "RPBE": 2.15, "range": "1.44 eV, 131% of their mean size (0.10 eV without RPBE)", "signs": "agree"}, "in_rev-vdW-DF2": {"bonded": "C to 1 Si (×2); Si to 1 Ni and 2 Si", "bonds_to_the_slab_Å": {"C1–Si(s)": [1.94], "C4–Si(s)": [1.92], "Si9–Si(s)": [2.35, 2.71], "Si9–Ni(s)": [2.37]}, "own_bonds_Å": {"C1–C4": 1.53, "C4–C6": 1.54, "C6–Si9": 1.95, "Si9–H10": 1.5}, "bader_charge_e": -0.99, "bader_charges_e": {"C1": -0.62, "C4": -0.59, "C6": -0.63, "Si9": 1.42}, "work_function_eV": {"clean": 5.01, "with_it": 4.63}, "d_band_centre_of_the_bonded_atoms_when_clean_eV": -1.77, "largest_move_of_a_slab_atom_Å": 0.41, "poses_and_their_eV_above_it_on_the_structures_mesh": [["C to 1 Si (×2); Si to 1 Ni and 2 Si", 0.0], ["C to 1 Si (×2); Si to 2 Ni and 1 Si", 0.08], ["C to 1 Si (×2); Si to 2 Ni and 1 Si", 0.18], ["C to 1 Si (×2); Si to 1 Ni and 1 Si", 0.24]], "structure_Å": "C1 0.00 0.00 1.85; H2 -0.64 -0.86 2.09; H3 0.81 0.02 2.60; C4 -0.80 1.31 1.86; H5 -1.71 1.19 2.47; C6 -0.05 2.57 2.33; H7 0.99 2.54 1.96; H8 0.01 2.64 3.43; Si9 -0.89 4.15 1.57; H10 -1.25 5.11 2.67; Si(s) 0.80 -0.26 0.11; Si(s) -1.50 1.92 0.17; Si(s) 0.74 4.88 0.04; Ni(s) -2.67 3.85 0.04"}, "run_times": ["a search for a fragment's poses with the learned potential PET-MAD (90 atoms): 635 s on 16 vCPUs (Intel Xeon).", "relaxations with a learned potential, and not DFT (90 atoms): 22 s on one shared H100.", "rev-vdW-DF2 relaxation of a slab, 6 runs (80 to 90 atoms): 40 to 249 s each on 16 vCPUs (AMD EPYC, Intel Xeon).", "rev-vdW-DF2 single point on a slab, with a search for lower electronic states, 4 runs (80 to 90 atoms): 25 to 515 s each on 16 vCPUs (AMD EPYC, Intel Xeon).", "r²SCAN+rVV10 single point on a slab, with a search for lower electronic states, 2 runs (80 to 90 atoms): 155 to 243 s each on 16 vCPUs (AMD EPYC, Intel Xeon).", "optB88-vdW single point on a slab, with a search for lower electronic states, 2 runs (80 to 90 atoms): 48 to 62 s each on 16 vCPUs (Intel Xeon).", "RPBE single point on a slab, with a search for lower electronic states, 2 runs (80 to 90 atoms): 28 to 43 s each on 16 vCPUs (AMD EPYC).", "rev-vdW-DF2 force constants of an adsorbate by finite differences in the DFT code, 2 runs (90 atoms): 666 to 849 s each on 16 vCPUs (Intel Xeon)."]}